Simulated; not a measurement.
{"formula": "Na2PbGeBr6", "space_group": "R3", "property": "orbital make-up of the electronic states", "method": {"name": "r²SCAN+rVV10, with Löwdin's projections of the states", "program": "our DFT code", "known_error": "In our tests on 61 crystals, our DFT code and VASP agreed within 0.05 eV on a centre and 1 point on a share nine times in ten, but another choice of orbitals often changes a share by 10 to 60% of itself, and typically moves a centre by 0.1 eV, or by 0.3 for an early metal's d and 0.7 for a metal's p."}, "notes": ["Our DFT code projects the states on free atoms' orbitals, made orthogonal by Löwdin's method, and our own script averages over energy, so counts and shares are approximate.", "A shell's centre is the mean energy of the middle 80% of its filled states, over all its element's atoms, and its marks are the means around their 10% and 90% points. Its count includes its share of the bonds, so a formally empty shell has one too.", "Energies are from the valence-band top, and states are counted down to −17 eV. A shell may have gaps between its marks, so its centre is a mean and needn't be a level. Weight in a distant band can pull a mark far out, and the centre too.", "The shares of the highest filled and the lowest empty state are means over any states that are degenerate with them. Those within 0.3 eV can differ, since a flatter band nearby can outweigh that state.", "The rest of the states lies in shells that aren't named, such as most elements' outer s, or in no orbital, as between the atoms. Most metals' empty p shells aren't projected on, so their neighbours' counts and shares take in part of that weight.", "These states are calculated without spin–orbit coupling, which would split Br 4p and Pb 6p.", "The remaining notes are on the crystal's structure and ground state.", "Without spin–orbit coupling, the gap in r²SCAN+rVV10 of a halide of Tl or Pb is typically about 10% too narrow.", "With spin–orbit coupling a gap in r²SCAN+rVV10 is usually too narrow, so it needn't be nearer the real one than the gap without."], "structure": {"cell": {"a": 7.317, "c": 19.854}, "sites": [["Na", "3a", 0, 0, 0], ["Na", "3a", 0, 0, 0.4928], ["Pb", "3a", 0, 0, 0.1905], ["Ge", "3a", 0, 0, 0.6848], ["Br", "9b", 0.01, 0.7073, 0.5975], ["Br", "9b", 0.0221, 0.341, 0.7599]], "relaxed_in": "r²SCAN+rVV10", "starting_structure": "a calculated one from the Alexandria database"}, "values": {"filled_shells": {"Pb 6s": {"electrons_per_atom": 2.0, "centre_eV": -7.12, "lower_mark_eV": -8.6, "upper_mark_eV": -1.4}, "Pb 6p": {"electrons_per_atom": 1.4, "centre_eV": null, "lower_mark_eV": null, "upper_mark_eV": -2.1}, "Ge 4s": {"electrons_per_atom": 2.0, "centre_eV": -6.41, "lower_mark_eV": -9.2, "upper_mark_eV": -0.7}, "Ge 4p": {"electrons_per_atom": 1.6, "centre_eV": null, "lower_mark_eV": null, "upper_mark_eV": -2.5}, "Br 4p": {"electrons_per_atom": 5.5, "centre_eV": -2.32, "lower_mark_eV": -3.8, "upper_mark_eV": -1.3}}, "shares_within_0.3_eV_of_the_valence_band_top_percent": {"Br 4p": 68, "Ge 4s": 18, "Pb 6s": 9, "Pb 6p": 2, "Ge 4p": 1, "the rest": 2}, "shares_within_0.3_eV_of_the_conduction_band_bottom_percent": {"Ge 4p": 39, "Pb 6p": 38, "Br 4p": 11, "the rest": 12}, "shares_of_the_highest_filled_state_percent": {"Br 4p": 69, "Ge 4s": 18, "Pb 6s": 10, "Pb 6p": 1, "Ge 4p": 1, "the rest": 1}, "shares_of_the_lowest_empty_state_percent": {"Ge 4p": 40, "Pb 6p": 38, "Br 4p": 8, "the rest": 14}}, "ground_state": {"method": "r²SCAN+rVV10", "program": "our DFT code", "energy_above_hull_meV_per_atom": 35, "magnetic_order": "none"}, "notes_on_the_results": {"notes": ["Part of Pb 6p lies far down, among the s bands, which pull its lower mark down to −14.5 eV, and can pull its centre too, which comes out at −4.36 eV, so neither is given as a value.", "Part of Ge 4p lies far down, among the s bands, which pull its lower mark down to −13.9 eV, and can pull its centre too, which comes out at −4.48 eV, so neither is given as a value."]}, "run_times": {"this_property": ["Our DFT code, r²SCAN+rVV10 single point with density of states (10 atoms, 4×4×4 k-mesh, 9×9×9 k-mesh for the density of states): 46 s on 16 vCPUs (Intel Xeon)."]}}